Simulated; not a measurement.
{"series": "Scattering at Al3Hf(112), with adsorbed oxygen", "what_changes": "its amount", "about": "These values are gathered from the members' own records, and the series may have further members that aren't given here. A pair of members is compared in the methods that have both. The methods disagree on it if two put it in opposite orders, each by more than any stated margin, and it's otherwise too close to tell if one is within that margin. Signs are counted likewise. A percentage is null where the mean size is within the margin. Agreement between methods doesn't show that they're right.", "quantities": [{"quantity": "drift_lost", "methods_and_checks": ["Plane-wave PAW DFT in the DFT code gave the probabilities with which the face reflects each Bloch state at the Fermi level of a half-infinite crystal into each other one. Boltzmann's equation then gave what that costs a current along the face, with the crystal's own band velocities and one mean free path for all states. Nothing is fitted. Structures were relaxed in r²SCAN (with rVV10 under a sheet), in cells about 1 nm wide, but for steps and ordered layers. A learned potential first relaxed any defects and roughness, and annealed or melted any cover that was laid at random, which may have ordered. All methods share those structures. Faces and their endings were chosen by their geometry, and not by their energies. drift_lost is 0 for a face that keeps every electron's velocity along it, and 1 for a diffuse one, and it passes 1 where electrons are turned back. One minus it is the specularity that gives a thick film the same resistivity under Fuchs' boundary condition on this crystal's own Fermi surface. That isn't the one that the free-electron formula would fit, nor the share that keeps its wavevector. The added resistivity times the thickness is for one such face on a film that is much thicker than the mean free path, and doesn't depend on that path. Both are means over the current's directions in the face, unless one is named. A point defect's cross-section is the rise in drift_lost over the flat bare face's, times the area for each defect. The atoms are frozen. Left out are roughness on scales beyond the cell, any conduction by surface states or by a covering layer itself, collisions while an electron lingers at the face, and a thin film's own quantised bands. This method missed its lab check. The main method differed from 14 measured rises in resistivity of thin single-crystal films, of 6 elemental metals, by a factor of 1.8 on average (all too low), with a guessed roughness or cover and the other face diffuse. In the one magnet it was over fourfold too low. It differed from 12 measured effects of covering or roughening a face by a factor of 2.0 on average, and on differences between one metal's covers did hardly better than predicting none. Nearly all of those measurements are from one laboratory. No compound has a firm check. Earlier calculations of scattering at faces missed too. For adsorbates in eight small cells, a cutoff of 570 eV, a thicker slab and a denser self-consistent mesh each moved drift_lost by at most 1.5%, four times the summed k-points by at most 3% (but one bare face's by 7%), and a deeper and finer relaxation by at most 6%. Cells 1.5 times as wide moved it by at most 3% for four rough faces and by +13% for an oxidised one, and raised four lone adsorbates' cross-sections by 0 to 23%. A smearing of 0.2 eV can itself change a face's reflections. Quantum wave packets, in tight-binding models fitted to DFT, were run on wide unrelaxed films 4 to 10 nm thick, with a lifetime of 15 fs. Their rise over the bulk's resistivity was the following multiple of this model's for the same finite film: 1.07 to 1.4 for rough Cu(111) and Cu(100), 1.4 to 1.6 for rough Rh(111), 1.6 to 2.4 for rough Mo(100), 0.8 to 0.9 for flat Cu(111), 1.2 to 1.3 for flat Rh(111), and 1.6 to 1.9 for flat Mo(100). On flat Cu(100) they gave a rise of 2 to 4%, where this model gives under 0.5%."], "members": [{"member": "flat and bare", "r²SCAN": 0.705, "PBEsol": 0.713, "LAK": 0.717, "PBEsol+SOC": 0.718}, {"member": "one adsorbed O in the cell", "note": "It has one in each 116 Å².", "r²SCAN": 0.806, "PBEsol": 0.809, "LAK": 0.81, "PBEsol+SOC": 0.82}, {"member": "about 8 O atoms on each nm², laid at random and annealed", "r²SCAN": 0.926, "PBEsol": 0.925, "LAK": 0.931, "PBEsol+SOC": 0.928}, {"member": "about 16 O atoms on each nm², laid at random and annealed", "r²SCAN": 0.869, "PBEsol": 0.87, "LAK": 0.875, "PBEsol+SOC": 0.87}], "agreement": {"margin": 0.02, "all methods": {"on_each_member's_sign": {"agree": 4, "disagree": 0}, "on_each_pair's_order": {"agree": 6, "disagree": 0}}, "PBEsol against r²SCAN": {"on_each_member's_sign": {"agree": 4, "disagree": 0}, "on_each_pair's_order": {"agree": 6, "disagree": 0}, "mean_difference": 0.00275, "mean_absolute_difference_as_percent_of_the_mean_size": 0.4, "mean_absolute_difference_in_changes_between_members_as_percent_of_their_mean_size": 4.0}, "LAK against r²SCAN": {"on_each_member's_sign": {"agree": 4, "disagree": 0}, "on_each_pair's_order": {"agree": 6, "disagree": 0}, "mean_difference": 0.00675, "mean_absolute_difference_as_percent_of_the_mean_size": 0.8, "mean_absolute_difference_in_changes_between_members_as_percent_of_their_mean_size": 3.4}, "PBEsol+SOC against r²SCAN": {"on_each_member's_sign": {"agree": 4, "disagree": 0}, "on_each_pair's_order": {"agree": 6, "disagree": 0}, "mean_difference": 0.0075, "mean_absolute_difference_as_percent_of_the_mean_size": 0.9, "mean_absolute_difference_in_changes_between_members_as_percent_of_their_mean_size": 6.9}}}]}